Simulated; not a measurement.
{"formula": "Cu3MgTe4", "space_group": "P-43m", "property": "Bader charges", "method": {"name": "r²SCAN, with Bader's analysis of the density", "program": "our DFT code", "known_error": "In our tests on over 100 crystals, our DFT code's and VASP's mean charges of an element differed by 0.01 e in the median, and by about 0.3 e at most, in perchlorates, where our DFT code's match a calculation with all the electrons."}, "notes": ["A Bader charge is not an oxidation state: in a salt it's usually smaller, and in an alloy it also counts how the atoms share the space.", "Our own script averages the atoms' charges, and gives any maximum of the density on a bond between two like atoms of a non-metal or metalloid to those atoms.", "Electrons between the atoms, as in an electride, count as an atom's unless the density has a maximum there.", "The values leave out spin–orbit coupling."], "values": {"mean_charges_e": {"Cu": 0.11, "Mg": 1.62, "Te": -0.49}, "mean_basin_volumes_Å3": {"Cu": 16.8, "Mg": 6.0, "Te": 35.4}}, "structure": {"cell": {"a": 5.828}, "sites": [["Cu", "3c", 0, 0.5, 0.5], ["Mg", "1b", 0.5, 0.5, 0.5], ["Te", "4e", 0.2275, 0.2275, 0.2275]], "relaxed_in": "r²SCAN", "starting_structure": "a calculated one from the Alexandria database"}, "ground_state": {"method": "r²SCAN", "program": "our DFT code", "energy_above_hull_meV_per_atom": 108, "magnetic_order": "none"}, "run_times": {"this_property": ["Our DFT code, r²SCAN single point with Bader charges (8 atoms, 500 k-points): 11 s on 4 vCPUs (AMD EPYC)."]}}